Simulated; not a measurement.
{"property": "hyperfine couplings of a paramagnetic defect, as ESR and ENDOR would see them", "host": "silicon", "formula": "Si", "defect": "Au on a site of Si next to S on a site of Si", "symbol": "Au_Si–S_Si", "charge": 0, "spin_S": "1/2", "method": "Every coupling is calculated by DFT, and not measured, in the plane-wave PAW program VASP 6.6.1 (a patched build), with the tensors as in Szász, Hornos, Marsman and Gali (Phys. Rev. B 88, 075202). Each is under its method's name: the screened hybrid HSE06; DD-PBE0, an unscreened hybrid with a share of 1/ε∞ = 0.089 of exact exchange (with ε∞ from HSE06 in our DFT code); the meta-GGA r²SCAN; or the GGA PBEsol. With less exact exchange a trapped carrier tends to spread further. The cell has 216 sites, on r²SCAN's lattice from our DFT code, with the Γ point alone, a cutoff of 400 eV and the PAW files Au, S_GW and Si_GW. The starting structure and the spin came from an earlier search over sites, shapes and spins, in r²SCAN and HSE06 in our DFT code. That state was first relaxed more tightly in HSE06 in that program. HSE06 relaxed it at that spin, aiming at forces under 0.05 eV/Å. Each method was then made self-consistent at that one structure and spin, from HSE06's orbitals. To show the one k-point's error, which is probably smaller in the hybrids, PBEsol was also run on a 2×2×2 Monkhorst–Pack mesh. The contact term includes VASP's perturbative term for the core's polarisation at Au, which VASP finds with a GGA's potential in every method. It leaves out the frozen core's polarisation at S and Si. No quadrupole coupling is given for Au, as the field gradient there depends too much on the PAW file or on spin–orbit coupling. The calculation is scalar-relativistic, with no spin–orbit coupling, and so has no g shift and no orbital term. It has no vibrations either. Nuclear spins, moments and abundances are from EasySpin's table, after Stone (IAEA INDC(NDS)-0658 and 0650).", "lab_check": "For transition-metal guests' own nuclei, the method missed its check against 28 measured couplings: HSE06's median error in a coupling's size was 39%, with 8 within 30%. DD-PBE0's was 39%, r²SCAN's 51% and PBEsol's 48%. Even the 16 d³ and d⁵ ions of V to Fe, which have little orbital moment, were all too small in size in HSE06, by 30 to 57%. The 5 d⁷ and d⁸ ions of Co, Ni and Cu, whose orbital term is left out, were all too large, by 15 to 216%. For nuclei other than transition-metal guests' own, the method passed its check against 73 measured couplings of 45 centres: HSE06's median error in a coupling's size was 7%, with 65 within 30%. DD-PBE0's was 7%, r²SCAN's 10% and PBEsol's 19%. HSE06's median error in 16 measured quadrupole couplings' sizes was 8%, and 58 of 71 centres had the point group of their source's model. Signs weren't checked, and many of the measured values were read from abstracts or from others' tables. Another 8 measured centres have no finished calculation.", "known_error": "In tests in HSE06 on a few centres, the largest coupling of the atom with the most spin changed by up to 7% in a cell twice as large (5 centres, in SiC, AlN, Si₃N₄ and HfO₂), by up to 3% with a higher cutoff and finer grids (9 centres), and by under 1% when relaxed further (10). In the first two of those tests, weaker couplings changed by up to 11% and 6%. All of those were at the Γ point. For five more centres in smaller cells of InGaZnO₄, In₂O₃ and ZnO, three of them at a mean-value point, the higher cutoff and finer grids changed none by over 4%. In narrower gaps the spin reaches further, and the errors are larger: for Se⁺ in Si, in PBEsol, 512 sites on a mesh changed the nearest Si's coupling by about 20%, and a weaker one by over a factor of two. Each PAW file was tested on a few small radicals or free ions, against all-electron X2C in PySCF in the same functional, with the coupling's operator by our own code. Each isotope below has VASP's error in a for the worst test with s-like spin, and for the worst with pure p or d spin, whose a comes from polarisation alone, where there was such a test. Those errors are percentages of the all-electron HSE06 value, and a positive one lies on the side away from zero. With p or d spin, much of r²SCAN's and PBEsol's difference from HSE06 in a is this error in the core's treatment, so b and the atoms' spins compare the functionals more fairly. The field gradients weren't tested in that way. Quadrupole couplings of B, Zn, Ga, Ge and In may be somewhat off. Searching 61 defects again, with three times the random moves, found a lower state at 7 of their 183 stable charges (4%).", "definitions": "Couplings are for H = S·A·I, with the state's whole spin S, and include the sign of the isotope's magnetic moment. The isotropic part a is the contact term. The axial part b is half of the dipolar principal value of largest size, so an axial tensor has a + 2b along its axis and a − b across it. At g = 2, 28.0 MHz splits a line by 1 mT. Vzz is the electric field gradient's principal value of largest size, and η is |Vxx − Vyy|/|Vzz|. In the methods other than HSE06, b and Vzz are from the principal values whose axes lie nearest to HSE06's. An atom's spin is the net spin, in electrons, of all the space that is nearer to it than to any other atom, so a vacancy's is shared among its neighbours. The parts by angular momentum are those within its PAW sphere, which misses much of a diffuse orbital and can take in some of a neighbour's. Places are in Å from the defect's middle. They and the axes are in the Cartesian frame of the primitive cell below. A small v is a vacancy.", "notes": ["In PBEsol the largest coupling of the atom with the most spin differs between the one k-point and the mesh by 20% of the larger, so the other methods' values may be rough too.", "Spin lies in the d shell of Au. Except in high-spin d⁵ and octahedral d³, the missing orbital term can change its couplings by up to a factor of three, or even their sign.", "The energy changes little in HSE06 as the spin is shared otherwise among its atoms, so a real centre may share it otherwise, or show an average."], "structure_in_HSE06": {"in_words": "One S lies on a 4-fold site of Si, with 3 Si at 2.31 Å and 1 Au at 2.79 Å. One Au lies on a 4-fold site of Si, with 3 Si at 2.35 to 2.39 Å and 1 S at 2.79 Å. Those two atoms are 2.79 Å apart.", "atoms_as_element_x_y_z_spin": ["S 0.78 0.85 0.78 0.01", "Au -0.78 -0.85 -0.78 0.21", "Si -0.69 2.10 2.05 0.00", "Si 2.05 2.10 -0.69 0.00", "Si 2.04 -0.62 2.04 0.00", "Si -2.20 -2.00 0.70 0.06", "Si 0.70 -2.00 -2.20 0.06", "Si -2.09 0.67 -2.09 0.25"]}, "spin_on_all_atoms_by_element": {"HSE06": {"Au": 0.21, "S": 0.01, "Si": 0.78}, "DD-PBE0": {"Au": 0.19, "S": 0.01, "Si": 0.8}, "r²SCAN": {"Au": 0.19, "S": 0.01, "Si": 0.8}, "PBEsol": {"Au": 0.14, "S": 0.02, "Si": 0.85}, "PBEsol on the mesh": {"Au": 0.17, "S": 0.01, "Si": 0.81}}, "isotopes": {"¹⁹⁷Au": {"I": "3/2", "γ/2π_MHz/T": 0.741, "Q_barn": 0.547, "natural_abundance_percent": 100.0, "tests_on_radicals": {"with pure d spin": {"all_electron_a_in_HSE06_MHz": -179, "VASP's_error_percent": {"HSE06": -9, "PBEsol": 14}}, "with s-like spin": {"all_electron_a_in_HSE06_MHz": 2786, "VASP's_error_percent": {"HSE06": 5, "r²SCAN": 8, "PBEsol": 12}}, "VASP's_error_in_b_in_HSE06_percent": 25}}, "³³S": {"I": "3/2", "γ/2π_MHz/T": 3.272, "Q_barn": -0.0678, "natural_abundance_percent": 0.76, "tests_on_radicals": {"with s-like spin": {"all_electron_a_in_HSE06_MHz": 230, "VASP's_error_percent": {"HSE06": 1, "r²SCAN": -3, "PBEsol": 3}}, "with pure p spin": {"all_electron_a_in_HSE06_MHz": 34.3, "VASP's_error_percent": {"HSE06": -1, "r²SCAN": -18, "PBEsol": 18}}, "VASP's_error_in_b_in_HSE06_percent": 0}}, "²⁹Si": {"I": "1/2", "γ/2π_MHz/T": -8.465, "natural_abundance_percent": 4.6832, "tests_on_radicals": {"with s-like spin": {"all_electron_a_in_HSE06_MHz": -416, "VASP's_error_percent": {"HSE06": 1, "r²SCAN": -5, "PBEsol": 2}}, "with pure p spin": {"all_electron_a_in_HSE06_MHz": -145, "VASP's_error_percent": {"HSE06": 3, "r²SCAN": -15, "PBEsol": 8}}, "VASP's_error_in_b_in_HSE06_percent": -1}}}, "about_the_shells": "No symmetry was imposed on the runs. The approximate point group has those of the crystal's operations that keep the nearby atoms within 0.07 Å (0.2 Å in a flexible network, if its bonds match), and the main spins and their couplings within 15%, in HSE06 or on a mesh if one was run. Spins and tensors are averaged over it, since the supercell and its k-point often have less symmetry than the defect. Where they split like nuclei by more than that, the group found is too low. A shell is the nuclei of one element that lie about as far from the defect's middle and whose principal values match within about 5% of the largest, by symmetry or by chance. Its values are their mean, and its place, neighbours and axis are those of one of them. Only the defect's own atoms, those with the most spin and the most strongly coupled are given, and none that lies nearly as close to the defect's image in the next cell. The values are for one frozen structure, whose spin can be gathered on fewer atoms than ESR finds. A real centre that hops or tunnels between like distortions shows their average, and one on another of the host's sites may differ.", "approximate_point_group": "Cs", "shells": [{"nucleus": "¹⁹⁷Au", "count": 1, "role": "the defect's own", "place_Å": "-0.78 -0.85 -0.78", "from_the_nearest_atom_with_the_most_spin_Å": 2.39, "neighbours": "3 Si at 2.35 to 2.39 Å and 1 S at 2.79 Å", "spin_on_each_atom": {"HSE06": 0.208, "DD-PBE0": 0.193, "r²SCAN": 0.194, "PBEsol": 0.135, "PBEsol on the mesh": 0.175}, "spin_in_its_sphere_in_HSE06": {"s": -0.002, "p": 0.086, "d": 0.052}, "isotropic_a_MHz": {"HSE06": -33.7, "DD-PBE0": -21.8, "r²SCAN": -36.5, "PBEsol": -10.1, "PBEsol on the mesh": -4.71}, "core's_part_of_a_in_HSE06_MHz": -6.64, "axial_b_MHz": {"HSE06": 20.6, "DD-PBE0": 18.9, "r²SCAN": 19.6, "PBEsol": 13.4, "PBEsol on the mesh": 16.5}, "principal_values_in_HSE06_MHz": [-57.6, -51.0, 7.43], "axis_of_b_in_HSE06": "-0.45 0.78 -0.45"}, {"nucleus": "³³S", "count": 1, "role": "the defect's own", "caution": "Some of these results are doubtful; see the notes after them.", "place_Å": "0.78 0.85 0.78", "from_the_nearest_atom_with_the_most_spin_Å": 4.07, "neighbours": "3 Si at 2.31 Å and 1 Au at 2.79 Å", "spin_on_each_atom": {"HSE06": 0.01, "DD-PBE0": 0.011, "r²SCAN": 0.011, "PBEsol": 0.017, "PBEsol on the mesh": 0.011}, "spin_in_its_sphere_in_HSE06": {"p": 0.001, "d": 0.001}, "isotropic_a_MHz": {"HSE06": -0.27, "DD-PBE0": 1.9, "r²SCAN": 2.43, "PBEsol": 32.3, "PBEsol on the mesh": 1.01}, "axial_b_MHz": {"HSE06": 0.51, "DD-PBE0": 0.58, "r²SCAN": 0.58, "PBEsol": 0.77, "PBEsol on the mesh": 0.42}, "principal_values_in_HSE06_MHz": [-0.94, 0.75, -0.61], "axis_of_b_in_HSE06": "-0.43 0.79 -0.43", "quadrupole_coupling_eQVzz/h_MHz": {"HSE06": 21.5, "DD-PBE0": 21.0, "r²SCAN": 21.0, "PBEsol": 19.8, "PBEsol on the mesh": 19.5}, "η_in_HSE06": 0.0, "notes_on_the_results": {"caution": ["Between the one k-point and the mesh, PBEsol differs by over a third in this shell's largest hyperfine coupling, so every method is rough there."]}}, {"nucleus": "²⁹Si", "count": 1, "role": "the one with the most spin in HSE06", "place_Å": "-2.09 0.67 -2.09", "neighbours": "3 Si at 2.34 Å and 1 Au at 2.39 Å", "spin_on_each_atom": {"HSE06": 0.251, "DD-PBE0": 0.229, "r²SCAN": 0.242, "PBEsol": 0.158, "PBEsol on the mesh": 0.196}, "spin_in_its_sphere_in_HSE06": {"s": 0.021, "p": 0.093}, "isotropic_a_MHz": {"HSE06": -181, "DD-PBE0": -157, "r²SCAN": -174, "PBEsol": -107, "PBEsol on the mesh": -137}, "axial_b_MHz": {"HSE06": -29.4, "DD-PBE0": -26.9, "r²SCAN": -27.9, "PBEsol": -19.1, "PBEsol on the mesh": -22.6}, "principal_values_in_HSE06_MHz": [-240, -152, -151], "axis_of_b_in_HSE06": "-0.56 0.60 -0.56"}, {"nucleus": "²⁹Si", "count": 2, "place_Å": "-0.78 -3.36 1.98", "from_the_nearest_atom_with_the_most_spin_Å": 5.88, "neighbours": "4 Si at 2.35 to 2.36 Å", "spin_on_each_atom": {"HSE06": 0.041, "DD-PBE0": 0.041, "r²SCAN": 0.04, "PBEsol": 0.033, "PBEsol on the mesh": 0.041}, "spin_in_its_sphere_in_HSE06": {"s": 0.004, "p": 0.011, "d": 0.003}, "isotropic_a_MHz": {"HSE06": -33.8, "DD-PBE0": -32.1, "r²SCAN": -36.0, "PBEsol": -23.9, "PBEsol on the mesh": -35.0}, "axial_b_MHz": {"HSE06": -4.05, "DD-PBE0": -3.89, "r²SCAN": -3.95, "PBEsol": -2.8, "PBEsol on the mesh": -3.63}, "principal_values_in_HSE06_MHz": [-41.9, -30.5, -29.0], "axis_of_b_in_HSE06": "0.62 -0.60 0.51"}, {"nucleus": "²⁹Si", "count": 2, "caution": "Some of these results are doubtful; see the notes after them.", "place_Å": "-4.80 3.42 -2.07", "from_the_nearest_atom_with_the_most_spin_Å": 3.86, "neighbours": "4 Si at 2.36 Å", "spin_on_each_atom": {"HSE06": 0.028, "DD-PBE0": 0.028, "r²SCAN": 0.029, "PBEsol": 0.02, "PBEsol on the mesh": 0.028}, "spin_in_its_sphere_in_HSE06": {"s": 0.003, "p": 0.011, "d": 0.001}, "isotropic_a_MHz": {"HSE06": -23.4, "DD-PBE0": -22.2, "r²SCAN": -26.5, "PBEsol": -13.1, "PBEsol on the mesh": -25.1}, "axial_b_MHz": {"HSE06": -3.62, "DD-PBE0": -3.57, "r²SCAN": -3.68, "PBEsol": -2.75, "PBEsol on the mesh": -3.29}, "principal_values_in_HSE06_MHz": [-30.7, -20.1, -19.5], "axis_of_b_in_HSE06": "-0.59 0.59 -0.55", "notes_on_the_results": {"caution": ["Between the one k-point and the mesh, PBEsol differs by over a third in this shell's largest hyperfine coupling, so every method is rough there."]}}, {"nucleus": "²⁹Si", "count": 2, "place_Å": "3.37 -4.74 -2.08", "from_the_nearest_atom_with_the_most_spin_Å": 7.69, "neighbours": "4 Si at 2.35 to 2.36 Å", "spin_on_each_atom": {"HSE06": 0.024, "DD-PBE0": 0.024, "r²SCAN": 0.025, "PBEsol": 0.02, "PBEsol on the mesh": 0.025}, "spin_in_its_sphere_in_HSE06": {"s": 0.003, "p": 0.009, "d": 0.001}, "isotropic_a_MHz": {"HSE06": -22.4, "DD-PBE0": -22.5, "r²SCAN": -25.3, "PBEsol": -23.6, "PBEsol on the mesh": -24.3}, "axial_b_MHz": {"HSE06": -2.93, "DD-PBE0": -2.86, "r²SCAN": -2.95, "PBEsol": -2.06, "PBEsol on the mesh": -2.62}, "principal_values_in_HSE06_MHz": [-28.2, -19.8, -19.1], "axis_of_b_in_HSE06": "-0.58 0.62 0.53"}, {"nucleus": "²⁹Si", "count": 2, "caution": "Some of these results are doubtful; see the notes after them.", "place_Å": "0.70 -2.00 -2.20", "from_the_nearest_atom_with_the_most_spin_Å": 3.86, "neighbours": "3 Si at 2.30 to 2.35 Å and 1 Au at 2.35 Å", "spin_on_each_atom": {"HSE06": 0.064, "DD-PBE0": 0.06, "r²SCAN": 0.06, "PBEsol": 0.043, "PBEsol on the mesh": 0.058}, "spin_in_its_sphere_in_HSE06": {"s": 0.002, "p": 0.018, "d": 0.004}, "isotropic_a_MHz": {"HSE06": -14.3, "DD-PBE0": -10.5, "r²SCAN": -11.1, "PBEsol": -4.3, "PBEsol on the mesh": -13.6}, "axial_b_MHz": {"HSE06": -6.44, "DD-PBE0": -5.94, "r²SCAN": -6.02, "PBEsol": -3.88, "PBEsol on the mesh": -5.51}, "principal_values_in_HSE06_MHz": [-27.1, -8.49, -7.17], "axis_of_b_in_HSE06": "-0.61 0.65 0.45", "notes_on_the_results": {"caution": ["Between the one k-point and the mesh, PBEsol differs by over a third in this shell's largest hyperfine coupling, so every method is rough there."]}}, {"nucleus": "²⁹Si", "count": 1, "place_Å": "-4.80 0.69 -4.80", "from_the_nearest_atom_with_the_most_spin_Å": 3.84, "neighbours": "4 Si at 2.35 to 2.36 Å", "spin_on_each_atom": {"HSE06": 0.019, "DD-PBE0": 0.02, "r²SCAN": 0.021, "PBEsol": 0.019, "PBEsol on the mesh": 0.02}, "spin_in_its_sphere_in_HSE06": {"s": 0.002, "p": 0.007}, "isotropic_a_MHz": {"HSE06": -15.3, "DD-PBE0": -14.7, "r²SCAN": -17.2, "PBEsol": -16.3, "PBEsol on the mesh": -16.5}, "axial_b_MHz": {"HSE06": -2.58, "DD-PBE0": -2.69, "r²SCAN": -2.76, "PBEsol": -2.39, "PBEsol on the mesh": -2.52}, "principal_values_in_HSE06_MHz": [-20.5, -12.9, -12.5], "axis_of_b_in_HSE06": "-0.55 0.62 -0.55"}], "agreement_between_methods": {"about": "Each is against HSE06. The overlap is 1 − Σ|s − s′|/Σ(|s| + |s′|) over all atoms, and is 1 where their spins are the same. The counts and the mean are over the shells above that have a principal value of 5 MHz or more in HSE06, and the mean is of the changes' sizes, in the principal value whose axis lies nearest to that of HSE06's largest.", "DD-PBE0": {"overlap_of_the_atoms'_spins": 0.95, "shells_with_the_same_sign_of_a": "7 of 7", "same_strongest_shell": true, "mean_change_in_the_largest_principal_value_percent": 9}, "r²SCAN": {"overlap_of_the_atoms'_spins": 0.96, "shells_with_the_same_sign_of_a": "7 of 7", "same_strongest_shell": true, "mean_change_in_the_largest_principal_value_percent": 8}, "PBEsol": {"overlap_of_the_atoms'_spins": 0.74, "shells_with_the_same_sign_of_a": "7 of 7", "same_strongest_shell": true, "mean_change_in_the_largest_principal_value_percent": 32}}, "host_crystal": {"space_group": "Fd-3m", "primitive_cell_Å": ["0.0000 2.7221 -2.7221", "-2.7221 -2.7221 0.0000", "0.0000 2.7221 2.7221"], "supercell_matrix": [[-3, -6, -3], [-3, 0, 3], [-3, 0, -3]], "nearest_image_Å": 16.3}, "run_times": ["a rough start in PBEsol or PBEsol+U, an HSE06 relaxation, and the couplings in HSE06 and then in the three other methods, and in PBEsol on a mesh, in VASP (216 atoms): 6,649 s on 32 vCPUs (AMD EPYC)."]}